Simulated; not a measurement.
{"formula": "MoRh3Pt12", "space_group": "P4/mmm", "property": "plasma frequency and Fermi velocity", "method": {"name": "r²SCAN", "program": "The DFT code and BoltzTraP2 26.3.1", "known_error": "In our tests on 28 metals, its plasma frequencies missed the measured ones by 13% in the median and were mostly too high, most of all in the magnets Fe and FeSn, at 1.7 and 2.6 times the measured."}, "notes": ["BoltzTraP2 interpolated the bands from 10584 irreducible k-points. The sums over the Fermi surface are at 300 K, without spin–orbit coupling. The plasma frequency is Drude's, unscreened. All electrons are taken to have one mean free path λ, which isn't calculated. Correlations that make electrons heavier are left out.", "These are the figures of the magnetic order that is given, and can change much with that order.", "The remaining notes are on the crystal's structure and ground state.", "The magnetic orders were compared without spin–orbit coupling, which is strong on Rh, and can change which is lowest."], "caution": "The crystal's structure or ground state is in some doubt; see the notes after the results.", "structure": {"cell": {"a": 3.918, "c": 15.645}, "sites": [["Mo", "1a", 0, 0, 0], ["Rh", "1b", 0, 0, 0.5], ["Rh", "2g", 0, 0, 0.2534], ["Pt", "1c", 0.5, 0.5, 0], ["Pt", "1d", 0.5, 0.5, 0.5], ["Pt", "2h", 0.5, 0.5, 0.2496], ["Pt", "4i", 0, 0.5, 0.1229], ["Pt", "4i", 0, 0.5, 0.3757]], "relaxed_in": "r²SCAN", "starting_structure": "a calculated one from the Alexandria database"}, "values": {"plasma_frequency_eV": 4.46, "rms_fermi_velocity_1e5_m_per_s": 2.91, "resistivity_times_mean_free_path_1e-16_ohm_m2": 8.34, "lowest_plasma_frequency_eV": 3.29, "highest_plasma_frequency_eV": 4.94, "resistivity_times_mean_free_path_along_best_axis_1e-16_ohm_m2": 7.09, "resistivity_times_mean_free_path_along_worst_axis_1e-16_ohm_m2": 12.9, "spin_polarisation_of_current_percent": -7}, "ground_state": {"method": "r²SCAN", "program": "dft", "energy_above_hull_meV_per_atom": 56, "magnetic_order": "ferrimagnetic", "kind_of_order_is_decided_in_this_method": false}, "notes_on_the_results": {"notes": ["The plasma frequency is 4.94 eV in the ab plane and 3.29 along c, with a root mean square of 4.46.", "The resistivity times λ is 7.09 × 10⁻¹⁶ Ω m² in the ab plane and 12.9 along c, with a harmonic mean of 8.34.", "The mean plasma frequency is 3.05 eV for the majority spin and 3.26 eV for the minority spin, which add in squares. In these sums the two spins have 0.58 and 0.77 states per eV and atom, with root-mean-square velocities of 3.03 and 2.81 × 10⁵ m/s. With one relaxation time, the current's spin polarisation is 7%, in favour of the minority spin.", "The remaining notes are on the crystal's structure and ground state.", "The magnetic order is undecided, since the lowest states are too close to rank with confidence. DFT often gives a metal weak moments that the real one lacks, so this one's may not be real."]}, "run_times": {"this_property": ["r²SCAN single point with band energies, 72 runs (16 atoms, 864 k-points, spin-polarised): from 63 s (bands at 160 k-points) to 4.2 min (bands at 276 k-points) on 16 vCPUs (Intel Xeon), summing to 2.9 h.", "BoltzTraP2, band interpolation and Boltzmann transport, 5 runs (16 atoms): from 6 s (39 bands, 98 irreducible k-points) to 27 s (41 bands, 1,467 irreducible k-points) on 4 vCPUs (AMD EPYC), summing to 61 s.", "BoltzTraP2, band interpolation and Boltzmann transport, 2 runs (16 atoms, 41 bands): 88 s (3,876 irreducible k-points) and 11 min (10,584 irreducible k-points) on 32 vCPUs (AMD EPYC).", "Together these used 52 vCPU-hours."]}}